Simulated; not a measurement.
{"material": "amorphous SiO₂/largely crystalline HfO₂ with an oxide layer of 75% W and 25% Sr", "family": "dipole layers between amorphous silica and largely crystalline hafnia", "design": {"dopant": "W", "codopant": "Sr", "share": 25}, "added_cations_1e14_per_cm2": {"Sr": 1.81, "W": 5.44}, "method": "Learned potentials made this structure. NEP89 quenched the two films, and PET-MAD relaxed them, and then, with every mass set to 25 u, melted the middle of the stack at 5000 K, held it at 3200 K for 4.5 ps, cooled it to 1400 K in 9 ps and then to 100 K, and relaxed it. r²SCAN at 500 eV (PAW, Γ point, dipole correction) then relaxed it for up to 12 steps, towards 0.12 eV/Å. Atoms tagged 0 stayed where the potentials put them, and those tagged 2 moved as one body. The undoped stacks' and crystalline oxides' values were calculated beforehand in the DFT code, with the same PAW files. A threshold shift is the vacuum step of a blank, which is the same stack with a layer of HfO₂, less this stack's.", "check_against_measurements": "This method missed its check: for six elements, differences between mean shifts were 0.32 V off, where 0.25 was allowed and predicting no change gives 0.44. That supports a large change's direction, and not its size. The other quantities are unchecked. Measured with Sr alone, in other stacks: the most negative of five caps of unknown dose (Kirsch et al., Applied Physics Letters, 2008), whose shifts were 0.25 to 0.6 V in size (Sivasubramani et al., VLSI Symposium 2007). No measured shift was compared for W.", "limits": "There is no silicon channel, gate metal or fixed charge, and the layer was put at the interface by hand. The potentials have no explicit long-range electrostatics. PET-MAD's energies favour large dipoles more than r²SCAN's do, so it probably exaggerates differences between layers. The slab's free faces can set its gap. The melt's height is fixed by an assumed volume for each oxide, which the added thickness mostly repeats.", "note": "This is one small glass. Its step scatters from glass to glass by 0.6 to 1.2 V, depending on the layer, so only the mean of many is a prediction. A state's shares are as the DFT code divides it among the atoms, and another division would give other shares.", "zero_of_the_shifts": "The blank only adds HfO₂ to HfO₂, which should shift nothing, yet its vacuum step lies 0.26 ± 0.05 V from that of the stack with no layer, for an unknown cause. So the zero of these shifts is unsure by about that much, and those from the blank were mostly more negative than the measured ones.", "threshold_shift_of_all_cells_V": {"mean": -0.501, "standard_error": 0.077, "cells": 128, "mean_from_the_stack_with_no_layer": -0.236}, "r2SCAN": {"vacuum_step_hafnia_less_silica_eV": -1.569, "slab_gap_eV": 2.818, "highest_filled_state_shares": {"Si": 0.0, "O": 0.95, "Hf": 0.04, "Sr": 0.0, "W": 0.01}, "lowest_empty_state_shares": {"Si": 0.0, "O": 0.38, "Hf": 0.05, "Sr": 0.0, "W": 0.57}, "threshold_shift_V": -0.263, "largest_force_left_eV_per_angstrom": 0.674, "dopants": {"Sr": {"effective_coordination_number": 6.37, "oxygen_bond_angstrom": 2.559, "share_of_its_oxygens_on_Si": 0.0, "share_of_its_oxygens_on_Hf": 0.58}, "W": {"effective_coordination_number": 4.46, "oxygen_bond_angstrom": 1.823, "share_of_its_oxygens_on_Si": 0.04, "share_of_its_oxygens_on_Hf": 0.65}}, "Si_O_Si_bridges": 47, "oxygens_on_one_Si": 2, "O_O_bonds": 0}, "structure_from_the_learned_potentials": {"cell_angstrom": [10.5, 10.5, 31.0], "elements": "Si O O O O Si O Si O O O O O O O O Si O O O O Si Si O Si Si Si Si O O O O O O O O O Si O O O Si Si O O O Si O Si Si Si Si O O Si O O O O O O O Si Si O O Si Si O Si O O Hf O O O Hf O O Hf O Hf Hf Hf O O O Hf Hf Hf O O O O O O O O O O O Hf O Hf Hf O O O Hf Hf O Hf O Hf O O O O O Hf Hf O O O O O Hf O O O O Hf Hf O Hf O O O O O O O Hf Hf Sr Sr O O O O W O W O O O O W W O O W W O O O O O O O O O", "tags": "1111100110011010000000000111011101111111110010011001101101101011000000012121111111212112121212121221222211211111112122222122211122122111222212221111111111111111111111111111", "positions_angstrom": [[1.576, 9.449, 11.662], [6.105, 3.487, 11.409], [2.73, 5.251, 17.231], [2.292, 7.983, 11.432], [3.923, 0.249, 10.408], [8.188, 0.898, 7.082], [1.486, 5.811, 5.434], [3.559, 0.997, 11.784], [0.75, 6.076, 12.289], [5.612, 6.841, 7.43], [10.018, 4.666, 8.693], [8.254, 3.385, 9.979], [9.472, 4.954, 13.654], [2.063, 1.444, 8.054], [8.743, 9.03, 10.657], [3.98, 1.221, 6.105], [5.26, 0.381, 6.676], [0.76, 6.857, 7.749], [5.217, 0.581, 8.276], [10.128, 4.132, 6.186], [8.543, 2.496, 7.409], [6.962, 6.324, 8.229], [1.515, 7.2, 6.343], [6.756, 0.891, 6.27], [4.861, 9.972, 9.384], [2.057, 6.372, 11.39], [9.555, 2.624, 10.61], [8.359, 1.16, 13.063], [9.312, 0.175, 6.108], [2.956, 2.525, 11.662], [7.954, 5.415, 11.608], [3.226, 5.329, 11.904], [3.102, 7.544, 6.556], [0.144, 9.277, 12.404], [4.997, 1.194, 12.509], [2.529, 10.473, 12.519], [6.246, 9.433, 10.039], [0.303, 4.597, 12.785], [1.353, 10.25, 10.261], [10.427, 1.801, 9.517], [6.497, 5.395, 9.502], [5.712, 2.632, 12.734], [1.259, 4.335, 6.147], [4.125, 8.691, 8.691], [1.697, 5.846, 9.914], [7.865, 5.227, 7.363], [2.407, 1.551, 6.423], [8.761, 7.507, 12.916], [8.274, 5.968, 13.094], [0.943, 5.465, 8.57], [9.067, 4.085, 7.442], [7.724, 9.162, 9.411], [7.102, 2.143, 13.496], [0.387, 9.993, 7.973], [9.061, 8.935, 12.244], [9.606, 1.333, 14.131], [1.448, 0.438, 5.727], [8.895, 1.53, 11.606], [4.524, 3.553, 13.443], [7.754, 7.709, 8.661], [10.443, 3.626, 11.524], [8.077, 10.421, 8.428], [7.174, 4.428, 10.617], [3.102, 3.861, 12.64], [0.643, 8.482, 5.79], [5.111, 9.277, 6.351], [0.287, 9.986, 6.349], [4.492, 8.036, 7.234], [2.027, 2.975, 5.69], [0.948, 0.635, 8.974], [1.867, 4.512, 7.65], [1.666, 3.948, 13.466], [8.504, 9.714, 24.028], [5.828, 6.237, 21.682], [4.624, 9.707, 25.514], [6.06, 2.681, 21.74], [10.144, 0.893, 21.492], [8.845, 1.01, 19.978], [3.97, 6.294, 15.165], [5.088, 8.164, 21.428], [7.776, 3.106, 18.206], [5.974, 5.952, 15.685], [0.67, 0.952, 25.125], [2.558, 9.58, 19.941], [7.389, 0.965, 23.745], [8.735, 6.413, 21.761], [3.717, 5.097, 19.788], [5.921, 0.96, 25.139], [7.404, 6.134, 20.275], [3.262, 6.198, 24.034], [3.377, 7.641, 20.297], [1.815, 9.7, 25.552], [3.254, 5.846, 21.997], [4.624, 6.202, 25.516], [0.925, 7.066, 16.845], [1.816, 6.197, 25.553], [4.797, 10.42, 16.506], [7.069, 6.214, 25.566], [1.819, 2.699, 25.552], [0.8, 6.194, 21.823], [4.674, 4.458, 23.551], [0.672, 7.951, 25.13], [4.67, 0.955, 23.553], [0.671, 4.45, 25.128], [10.493, 8.398, 18.023], [3.57, 2.777, 21.912], [4.627, 2.71, 25.508], [9.806, 9.443, 16.364], [7.503, 2.698, 20.296], [10.121, 8.057, 21.378], [0.998, 7.495, 19.751], [4.712, 1.077, 21.336], [6.337, 4.422, 19.978], [10.315, 4.262, 21.419], [9.917, 0.964, 23.541], [0.712, 2.506, 21.046], [9.921, 7.959, 23.546], [4.674, 7.95, 23.556], [9.874, 9.714, 25.499], [5.92, 4.46, 25.141], [8.507, 6.214, 24.034], [8.134, 1.177, 16.423], [7.392, 7.962, 23.748], [7.07, 2.711, 25.561], [7.066, 9.711, 25.558], [8.799, 9.654, 21.9], [4.853, 4.366, 21.47], [4.612, 9.345, 19.148], [2.143, 0.95, 23.737], [9.875, 6.208, 25.507], [8.82, 2.726, 21.947], [8.505, 2.714, 24.03], [3.26, 9.701, 24.035], [0.874, 9.76, 21.267], [7.465, 9.917, 20.049], [3.6, 9.692, 21.876], [9.918, 4.462, 23.545], [2.147, 7.949, 23.744], [7.392, 4.467, 23.75], [2.143, 4.45, 23.739], [8.936, 4.375, 19.988], [9.877, 2.71, 25.501], [5.923, 7.957, 25.143], [3.26, 2.702, 24.03], [5.947, 1.906, 17.144], [1.69, 2.507, 18.692], [9.226, 8.671, 19.617], [6.932, 5.924, 13.96], [5.506, 6.057, 17.924], [5.175, 4.137, 16.328], [5.359, 9.087, 17.455], [6.238, 1.164, 19.732], [2.183, 6.148, 20.512], [7.81, 5.044, 16.287], [8.136, 10.048, 13.042], [6.107, 9.929, 21.596], [8.574, 6.35, 18.498], [8.711, 4.632, 17.778], [9.687, 0.688, 15.887], [3.535, 8.113, 17.227], [0.394, 1.57, 16.756], [2.604, 7.221, 16.003], [4.266, 4.701, 17.887], [6.685, 7.975, 20.101], [6.978, 9.705, 18.018], [3.172, 0.924, 19.974], [2.188, 8.346, 14.786], [6.036, 7.899, 16.215], [10.33, 4.204, 17.384], [1.227, 4.734, 19.847], [4.122, 2.967, 18.385], [1.276, 9.796, 18.407]]}, "structure_after_r2SCAN": {"cell_angstrom": [10.5, 10.5, 31.0], "elements": "Si O O O O Si O Si O O O O O O O O Si O O O O Si Si O Si Si Si Si O O O O O O O O O Si O O O Si Si O O O Si O Si Si Si Si O O Si O O O O O O O Si Si O O Si Si O Si O O Hf O O O Hf O O Hf O Hf Hf Hf O O O Hf Hf Hf O O O O O O O O O O O Hf O Hf Hf O O O Hf Hf O Hf O Hf O O O O O Hf Hf O O O O O Hf O O O O Hf Hf O Hf O O O O O O O Hf Hf Sr Sr O O O O W O W O O O O W W O O W W O O O O O O O O O", "tags": "1111100110011010000000000111011101111111110010011001101101101011000000012121111111212112121212121221222211211111112122222122211122122111222212221111111111111111111111111111", "positions_angstrom": [[1.606, 9.451, 11.646], [6.08, 3.459, 11.407], [3.04, 5.868, 17.441], [2.322, 7.986, 11.406], [3.956, 0.263, 10.426], [8.188, 0.898, 7.082], [1.486, 5.811, 5.434], [3.581, 0.997, 11.806], [0.773, 6.091, 12.271], [5.612, 6.841, 7.43], [10.018, 4.666, 8.693], [8.28, 3.398, 10.047], [9.521, 4.98, 13.679], [2.063, 1.444, 8.054], [8.75, 9.059, 10.654], [3.98, 1.221, 6.105], [5.26, 0.381, 6.676], [0.76, 6.857, 7.749], [5.217, 0.581, 8.276], [10.128, 4.132, 6.186], [8.543, 2.496, 7.409], [6.962, 6.324, 8.229], [1.515, 7.2, 6.343], [6.756, 0.891, 6.27], [4.861, 9.972, 9.384], [2.082, 6.377, 11.375], [9.587, 2.63, 10.655], [8.386, 1.179, 13.131], [9.312, 0.175, 6.108], [2.976, 2.526, 11.682], [7.862, 5.39, 11.733], [3.247, 5.33, 11.899], [3.102, 7.544, 6.556], [0.174, 9.303, 12.379], [4.998, 1.193, 12.561], [2.554, 10.46, 12.522], [6.244, 9.429, 10.034], [0.341, 4.62, 12.792], [1.397, 10.253, 10.245], [10.428, 1.797, 9.539], [6.535, 5.4, 9.525], [5.718, 2.631, 12.763], [1.259, 4.335, 6.147], [4.125, 8.691, 8.691], [1.715, 5.838, 9.905], [7.865, 5.227, 7.363], [2.407, 1.551, 6.423], [8.817, 7.523, 12.876], [8.317, 6.006, 13.157], [0.943, 5.465, 8.57], [9.067, 4.085, 7.442], [7.725, 9.163, 9.413], [7.116, 2.16, 13.511], [0.387, 9.993, 7.973], [9.093, 8.971, 12.238], [9.558, 1.408, 14.264], [1.448, 0.438, 5.727], [8.978, 1.553, 11.695], [4.54, 3.571, 13.47], [7.754, 7.709, 8.661], [10.493, 3.65, 11.531], [8.077, 10.421, 8.428], [7.165, 4.422, 10.662], [3.129, 3.866, 12.648], [0.643, 8.482, 5.79], [5.111, 9.277, 6.351], [0.287, 9.986, 6.349], [4.492, 8.036, 7.234], [2.027, 2.975, 5.69], [0.948, 0.635, 8.974], [1.867, 4.512, 7.65], [1.701, 3.977, 13.484], [8.702, 10.489, 24.324], [6.115, 6.99, 22.016], [4.821, 10.482, 25.81], [6.246, 3.44, 22.024], [10.308, 1.662, 21.766], [8.989, 1.751, 20.26], [4.313, 6.774, 15.414], [5.241, 8.857, 21.768], [7.926, 3.928, 18.517], [6.284, 6.533, 15.898], [0.867, 1.727, 25.421], [2.735, 10.328, 20.126], [7.587, 1.74, 24.04], [8.943, 7.184, 22.022], [3.926, 5.882, 20.077], [6.119, 1.735, 25.434], [7.596, 6.937, 20.534], [3.459, 6.973, 24.33], [3.628, 8.429, 20.496], [2.012, 10.475, 25.848], [3.54, 6.722, 22.282], [4.821, 6.976, 25.811], [1.281, 7.742, 17.26], [2.014, 6.972, 25.848], [5.276, 11.166, 16.306], [7.266, 6.988, 25.862], [2.016, 3.474, 25.847], [1.058, 6.94, 22.158], [4.871, 5.232, 23.846], [0.869, 8.725, 25.425], [4.867, 1.73, 23.849], [0.868, 5.225, 25.424], [10.637, 8.971, 18.322], [3.757, 3.563, 22.198], [4.824, 3.484, 25.803], [9.86, 10.047, 16.748], [7.688, 3.455, 20.592], [10.296, 8.855, 21.688], [1.199, 8.26, 20.107], [4.876, 1.835, 21.623], [6.544, 5.213, 20.294], [10.513, 5.028, 21.694], [10.114, 1.739, 23.837], [0.869, 3.264, 21.26], [10.119, 8.734, 23.841], [4.872, 8.724, 23.852], [10.072, 10.488, 25.795], [6.118, 5.235, 25.436], [8.704, 6.988, 24.33], [8.541, 2.039, 16.781], [7.589, 8.736, 24.044], [7.267, 3.486, 25.856], [7.264, 10.486, 25.853], [8.966, 10.423, 22.203], [5.061, 5.139, 21.767], [4.457, 10.157, 18.846], [2.34, 1.725, 24.033], [10.073, 6.983, 25.803], [9.014, 3.505, 22.235], [8.702, 3.489, 24.325], [3.457, 10.476, 24.331], [1.031, 10.552, 21.518], [7.606, 10.636, 20.266], [3.775, 10.437, 22.143], [10.116, 5.237, 23.84], [2.345, 8.724, 24.04], [7.589, 5.242, 24.045], [2.341, 5.224, 24.034], [9.136, 5.139, 20.27], [10.075, 3.485, 25.797], [6.12, 8.732, 25.438], [3.457, 3.476, 24.326], [6.231, 2.521, 17.491], [1.891, 3.248, 18.866], [9.347, 9.37, 19.94], [7.077, 6.072, 14.172], [5.81, 6.76, 18.22], [5.523, 4.768, 16.7], [5.518, 9.827, 17.375], [6.401, 1.912, 20.023], [2.391, 6.93, 20.811], [8.185, 5.822, 16.577], [8.179, 10.069, 13.06], [6.24, 10.638, 21.804], [9.007, 7.094, 18.769], [9.013, 5.343, 18.087], [9.889, 1.237, 16.09], [3.716, 8.987, 16.752], [0.809, 2.057, 16.629], [2.812, 7.623, 16.113], [4.585, 5.406, 18.203], [6.729, 8.715, 20.299], [7.025, 10.441, 18.247], [3.348, 1.669, 20.252], [2.073, 8.12, 14.668], [6.318, 8.514, 16.341], [10.591, 4.732, 17.72], [1.441, 5.519, 20.14], [4.417, 3.7, 18.765], [1.352, 10.462, 18.692]]}, "run_times": ["melt and quench of 2 cells with the learned potential PET-MAD, 64 runs (172 atoms): 2,326 to 5,954 s each on 4 vCPUs (AMD EPYC, Intel Xeon).", "r²SCAN relaxation, 128 runs (172 atoms): 147 to 1,812 s each on 16 vCPUs (AMD EPYC, Intel Xeon).", "HSE06 single point, 4 runs (172 atoms): 486 to 867 s each on 16 vCPUs (AMD EPYC, Intel Xeon)."]}